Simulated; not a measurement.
{"material": "P4₂/n Zr₃Si(110) on Pbam Ru₅Si₃(010)", "family": "joints between two conductors", "design": {"substrate": "Ru5Si3", "film": "Zr3Si", "fit": 1}, "method": "One abrupt interface between two stoichiometric slabs in vacuum, at 0 K, with the film strained to the substrate. Indices are on the axes of each space group's standard setting. Each crystal was relaxed beforehand in r²SCAN+rVV10 in VASP. The learned potential PET-MAD ranked its faces and endings, and with D3 chose the arrangement, and but for magnetic metals and some other magnets set the film's thinning and inner displacements and each slab's far face, which DFT holds as they are. r²SCAN+rVV10 in our DFT code (PAW, 480 eV, dipole correction) relaxed up to 6 Å on each side of the interface, and the same atoms of each slab alone, for up to three pairs of endings. The values are those of the pair with the highest work of separation less the cost of its two cuts, which is the potential's less what the bare slabs gain in DFT.", "check_against_measurements": {"summary": "The works were compared with published values for 30 pairs. The 6 pairs of solid elements, whose values rest on estimated surface energies, were 0.27 J/m² off (root mean square), but the 24 of a metal on a carbide, nitride or boride, mostly measured as liquid drops and then raised by 28% (the median by which the solid metals' calculated surface energies exceed their liquids' measured surface tensions), were 1.3 J/m² too high on average, and their differences hardly beat predicting none (1.15 against 1.26 J/m²). The work functions of 41 faces, nearly all of elements, were 0.31 eV off, and 0.11 eV too low on average. Works between other compounds, and the distance, are unchecked. About a fifth of the library was added after this comparison: most of its magnets, ordered alloys and semimetals, every crystal of over 24 atoms, and those with Pr, Nd or a noble gas.", "properties": {"work of separation": {"bar": "missed, with an error in a change of 1.18 J/m², against a bar of 0.45 and 1.44 for predicting no change", "least_change_taken_as_resolved": "1.45 J/m²"}, "contact potential": {"bar": "missed, with an error in a change of 0.41 eV, against a bar of 0.30 and 0.82 for predicting no change", "least_change_taken_as_resolved": "0.45 eV"}}}, "warnings": ["Only those faces of Zr₃Si that have small cells were tried, so it may have one of lower energy.", "Nothing tests how far the two crystals would react in time, or whether this interface could be grown. Other faces, endings or oxygen contents can give very different values."], "caution": "Some of these results are doubtful; see the notes after them.", "substrate": {"formula": "Ru5Si3", "space_group": "Pbam", "lattice_lengths_A": [5.232, 9.775, 4.016], "face": "(010)", "cells_in_the_ending": 1, "outer_planes_before_relaxing": "RuSi, Ru at 1.2 Å, Ru at 1.6 Å, RuSi at 2.6 Å", "on_the_relaxed_bare_face": "each element's outermost atom lies at a depth of 0.0 Å for Ru and 0.1 Å for Si", "bare_work_function_eV": 4.7}, "film": {"formula": "Zr3Si", "space_group": "P4_2/n", "lattice_lengths_A": [11.0, 11.0, 5.432], "face": "(110)", "cells_in_the_ending": 1, "outer_planes_before_relaxing": "Zr₄, Zr₄ at 0.5 Å, Zr₂ at 1.8 Å, Si₂ at 2.3 Å", "on_the_relaxed_bare_face": "each element's outermost atom lies at a depth of 0.0 Å for Zr and 2.3 Å for Si", "note": "The lattice lengths are the unstrained crystal's, and the bare levels the strained film's.", "bare_work_function_eV": 3.77}, "fit": "1 cell of Zr₃Si(110) on 4 of Ru₅Si₃(010), with [001] along [100], in 84.0 Å² and 160 atoms; the film is strained by +3.3% and −3.7% in the plane and +0.3% along its normal", "values": {"work_of_separation_J_per_m2": 4.79, "shortest_distance_across_A": 2.48, "contact_potential_eV": -0.93}, "standard_errors": {"work_of_separation_J_per_m2": 0.24, "contact_potential_eV": 0.18, "shortest_distance_across_A": 0.03}, "definitions": {"work_of_separation_J_per_m2": "The energy to part the interface into two relaxed slabs, with the film still strained.", "shortest_distance_across_A": "The shortest distance between an atom of the substrate and one of the film.", "contact_potential_eV": "The film's work function less the substrate's, on the bare faces that join.", "standard_errors": "Rough allowances for tied endings, a field in a slab, charge in r²SCAN's bands or a semimetal's gap on the k-mesh. They aren't statistical, and leave out the method's own error."}, "search": ["the learned potential PET-MAD, with D3's dispersion, relaxed 72 placings of 9 pairs of endings, and has a work of separation of 4.72 J/m² for this one", "Ru₅Si₃ ends, before relaxing and in one cell of its face, in RuSi, Ru at 1.2 Å, Ru at 1.6 Å, RuSi at 2.6 Å", "Zr₃Si ends, before relaxing and in one cell of its face, in Zr₄, Zr₄ at 0.5 Å, Zr₂ at 1.8 Å, Si₂ at 2.3 Å"], "other_endings": ["in the same DFT with Ru₅Si₃ ending in RuSi, RuSi at 1.2 Å, Ru at 2.2 Å, Ru at 2.7 Å, which ranks 0.26 J/m² behind: contact potential −0.82 eV and work of separation 4.53 J/m², with a bare work function of 4.59 eV for Ru₅Si₃ and Zr–Ru nearest across (its joined cell's furthest atom, of Zr, moved 0.52 Å)", "in the same DFT with Zr₃Si ending in Zr₄, Zr₂Si₂ at 0.5 Å, Si₂ at 1.1 Å, Zr₂ at 1.6 Å, which ranks 0.55 J/m² behind: contact potential −1.29 eV and work of separation 4.32 J/m², with a bare work function of 3.41 eV for Zr₃Si and Si–Ru nearest across (its joined cell's furthest atom, of Ru, moved 1.25 Å; less sure, for a rearranged joined cell)", "another pair of endings ties with the first, in this ranking or in the potential's alone, so its values could have come first"], "bonding": "shortest distance across 2.48 Å (Zr–Ru, the film's atom first); contacts within 1.17 times their covalent radii and 0.7 Å of both atoms' shortest: Zr–Ru 29.7 per nm² at 2.48–3.22 Å, Zr–Si 11.9 per nm² at 2.76–2.97 Å", "structure": {"cell_A": [[0.0, 5.232, 0.0], [-16.065, 0.0, 0.0], [0.0, 0.0, 43.2]], "symbols": "Ru Si Ru Si Ru Ru Si Ru Ru Si Ru Si Ru Ru Si Ru Ru Si Ru Si Ru Ru Si Ru Ru Si Ru Si Ru Ru Si Ru Ru Si Ru Si Ru Ru Si Ru Ru Si Ru Si Ru Ru Si Ru Ru Si Ru Si Ru Ru Si Ru Ru Si Ru Si Ru Ru Si Ru Ru Si Ru Si Ru Ru Si Ru Ru Si Ru Si Ru Ru Si Ru Ru Si Ru Si Ru Ru Si Ru Ru Si Ru Si Ru Ru Si Ru Zr Zr Si Si Zr Zr Si Si Zr Zr Zr Zr Zr Zr Zr Zr Si Si Zr Zr Si Si Zr Zr Zr Zr Zr Zr Zr Zr Zr Zr Zr Zr Si Si Zr Zr Si Si Zr Zr Zr Zr Zr Zr Zr Zr Si Si Zr Zr Si Si Zr Zr Zr Zr Zr Zr Zr Zr Zr Zr", "substrate_atoms": 96, "positions_from_the_learned_potential_A": [[-12.05, 2.48, 7.22], [-12.05, 5.19, 7.13], [-10.04, 4.42, 8.06], [-10.04, 2.0, 8.47], [-12.05, 0.78, 9.35], [-12.05, 3.41, 9.76], [-10.04, 4.58, 10.54], [-10.04, 1.75, 10.9], [-12.05, 5.22, 11.96], [-12.05, 2.62, 11.98], [-10.04, 3.48, 13.02], [-10.04, 0.68, 13.29], [-12.05, 1.79, 14.17], [-12.05, 4.41, 14.62], [-10.04, 3.22, 15.45], [-10.05, 0.79, 15.77], [-12.05, 2.62, 16.83], [-12.04, 5.17, 16.84], [-10.04, 4.23, 17.95], [-10.07, 1.73, 17.96], [-12.09, 0.78, 19.05], [-12.13, 3.45, 19.73], [-9.82, 4.73, 20.18], [-10.01, 2.0, 20.37], [-8.03, 2.48, 7.22], [-8.03, 5.19, 7.13], [-6.02, 4.42, 8.06], [-6.02, 2.0, 8.47], [-8.03, 0.78, 9.35], [-8.03, 3.41, 9.76], [-6.02, 4.58, 10.54], [-6.02, 1.75, 10.9], [-8.03, 5.22, 11.96], [-8.03, 2.62, 11.98], [-6.02, 3.48, 13.02], [-6.02, 0.68, 13.29], [-8.03, 1.79, 14.17], [-8.03, 4.41, 14.62], [-6.04, 3.28, 15.46], [-6.04, 0.88, 15.75], [-8.04, 2.6, 16.86], [-8.06, 5.2, 16.84], [-6.03, 4.35, 17.84], [-6.01, 1.93, 18.11], [-7.96, 0.81, 19.07], [-7.91, 3.41, 19.68], [-6.05, 4.76, 20.18], [-6.02, 2.07, 20.78], [-4.01, 2.48, 7.22], [-4.02, 5.19, 7.13], [-2.01, 4.42, 8.06], [-2.01, 2.0, 8.47], [-4.02, 0.78, 9.35], [-4.02, 3.41, 9.76], [-2.01, 4.58, 10.54], [-2.01, 1.75, 10.9], [-4.02, 5.22, 11.96], [-4.02, 2.62, 11.98], [-2.01, 3.48, 13.02], [-2.01, 0.68, 13.29], [-4.02, 1.79, 14.17], [-4.02, 4.41, 14.62], [-2.0, 3.26, 15.46], [-2.0, 0.85, 15.75], [-4.02, 2.62, 16.81], [-4.02, 0.01, 16.82], [-2.03, 4.33, 17.86], [-2.02, 1.86, 17.97], [-4.05, 0.84, 19.04], [-4.05, 3.46, 19.58], [-2.04, 4.61, 20.18], [-1.93, 1.81, 20.43], [-16.06, 2.48, 7.22], [-16.06, 5.19, 7.13], [-14.05, 4.42, 8.06], [-14.05, 2.0, 8.47], [-16.06, 0.78, 9.35], [-0.0, 3.41, 9.76], [-14.06, 4.58, 10.54], [-14.06, 1.75, 10.9], [-0.0, 5.22, 11.96], [-16.06, 2.62, 11.98], [-14.06, 3.48, 13.02], [-14.06, 0.68, 13.29], [0.0, 1.79, 14.17], [0.0, 4.41, 14.62], [-14.05, 3.29, 15.5], [-14.04, 0.86, 15.79], [-16.04, 2.61, 16.84], [-16.04, 5.2, 16.82], [-14.04, 4.34, 17.97], [-14.03, 1.94, 18.19], [-16.05, 0.82, 19.0], [-16.06, 3.43, 19.56], [-14.15, 4.55, 20.49], [-14.24, 1.67, 20.77], [-14.55, 0.45, 36.06], [-6.51, 3.19, 36.07], [-0.87, 4.4, 35.8], [-8.9, 4.47, 35.81], [-1.34, 1.8, 35.22], [-9.36, 1.84, 35.22], [-12.21, 1.74, 35.2], [-4.18, 1.9, 35.2], [-11.53, 4.4, 34.81], [-3.5, 4.47, 34.81], [-14.57, 3.13, 34.69], [-6.54, 0.51, 34.69], [-13.94, 0.57, 33.1], [-5.91, 3.08, 33.1], [-0.9, 4.6, 33.04], [-8.94, 4.28, 33.04], [-0.21, 2.03, 32.66], [-8.25, 1.62, 32.66], [-11.07, 1.93, 32.65], [-3.04, 1.72, 32.65], [-11.56, 4.6, 32.01], [-3.53, 4.29, 32.01], [-14.07, 3.28, 31.46], [-6.03, 0.37, 31.46], [-1.39, 3.16, 30.33], [-9.43, 0.48, 30.33], [-15.76, 0.67, 30.2], [-7.73, 2.98, 30.21], [-4.73, 2.99, 29.83], [-12.76, 0.67, 29.83], [-3.04, 0.49, 29.7], [-11.07, 3.17, 29.71], [-6.43, 0.36, 28.54], [-14.45, 3.28, 28.54], [-8.93, 4.27, 28.05], [-0.9, 4.61, 28.05], [-9.41, 1.71, 27.4], [-1.36, 1.95, 27.4], [-4.21, 1.65, 27.38], [-12.25, 2.0, 27.38], [-3.52, 4.31, 26.98], [-11.54, 4.57, 26.97], [-6.55, 3.09, 26.82], [-14.58, 0.56, 26.92], [-5.93, 0.53, 25.24], [-13.97, 3.12, 25.33], [-8.92, 4.55, 25.24], [-0.92, 4.32, 25.28], [-8.25, 1.96, 24.7], [-0.21, 1.66, 24.83], [-3.07, 1.88, 24.88], [-11.12, 1.71, 24.85], [-3.6, 4.54, 24.32], [-11.58, 4.33, 24.27], [-6.18, 3.2, 23.32], [-14.22, 0.39, 23.48], [-9.55, 3.22, 22.52], [-1.33, 0.45, 22.57], [-7.91, 0.61, 22.09], [-15.91, 3.03, 22.33], [-12.75, 2.98, 22.35], [-4.45, 0.5, 22.06], [-11.59, 0.46, 21.81], [-3.23, 3.06, 22.12]], "relaxed_positions_A": [[-12.05, 2.48, 7.22], [-12.05, 5.19, 7.13], [-10.04, 4.42, 8.06], [-10.04, 2.0, 8.47], [-12.05, 0.78, 9.35], [-12.05, 3.41, 9.76], [-10.04, 4.58, 10.54], [-10.04, 1.75, 10.9], [-12.05, 5.22, 11.96], [-12.05, 2.62, 11.98], [-10.04, 3.48, 13.02], [-10.04, 0.68, 13.29], [-12.05, 1.79, 14.17], [-12.05, 4.41, 14.62], [-10.05, 3.25, 15.44], [-10.03, 0.82, 15.77], [-12.07, 2.61, 16.78], [-11.99, 5.2, 16.85], [-10.09, 4.3, 18.0], [-9.99, 1.86, 17.97], [-12.05, 0.98, 19.06], [-12.32, 3.63, 20.07], [-10.13, 5.1, 20.2], [-10.02, 2.44, 20.36], [-8.03, 2.48, 7.22], [-8.03, 5.19, 7.13], [-6.02, 4.42, 8.06], [-6.02, 2.0, 8.47], [-8.03, 0.78, 9.35], [-8.03, 3.41, 9.76], [-6.02, 4.58, 10.54], [-6.02, 1.75, 10.9], [-8.03, 5.22, 11.96], [-8.03, 2.62, 11.98], [-6.02, 3.48, 13.02], [-6.02, 0.68, 13.29], [-8.03, 1.79, 14.17], [-8.03, 4.41, 14.62], [-6.02, 3.23, 15.43], [-6.03, 0.79, 15.78], [-8.01, 2.6, 16.78], [-8.09, 5.19, 16.94], [-6.04, 4.3, 17.92], [-6.02, 1.78, 18.02], [-8.04, 0.82, 19.2], [-8.05, 4.1, 21.13], [-6.0, 5.04, 20.18], [-6.38, 2.49, 20.34], [-4.01, 2.48, 7.22], [-4.02, 5.19, 7.13], [-2.01, 4.42, 8.06], [-2.01, 2.0, 8.47], [-4.02, 0.78, 9.35], [-4.02, 3.41, 9.76], [-2.01, 4.58, 10.54], [-2.01, 1.75, 10.9], [-4.02, 5.22, 11.96], [-4.02, 2.62, 11.98], [-2.01, 3.48, 13.02], [-2.01, 0.68, 13.29], [-4.02, 1.79, 14.17], [-4.02, 4.41, 14.62], [-2.0, 3.23, 15.44], [-2.01, 0.8, 15.8], [-4.02, 2.58, 16.82], [-3.99, -0.07, 16.95], [-1.96, 4.32, 18.03], [-2.03, 1.88, 17.99], [-4.01, 0.84, 19.21], [-4.06, 3.47, 19.49], [-1.78, 4.97, 20.31], [-1.86, 2.31, 20.41], [-16.06, 2.48, 7.22], [-16.06, 5.19, 7.13], [-14.05, 4.42, 8.06], [-14.05, 2.0, 8.47], [-16.06, 0.78, 9.35], [-0.0, 3.41, 9.76], [-14.06, 4.58, 10.54], [-14.06, 1.75, 10.9], [-0.0, 5.22, 11.96], [-16.06, 2.62, 11.98], [-14.06, 3.48, 13.02], [-14.06, 0.68, 13.29], [0.0, 1.79, 14.17], [0.0, 4.41, 14.62], [-14.06, 3.29, 15.46], [-14.04, 0.87, 15.76], [-16.05, 2.65, 16.78], [-16.05, 5.18, 16.82], [-14.0, 4.47, 17.89], [-14.03, 2.17, 18.31], [-16.05, 0.97, 18.95], [-15.66, 3.56, 19.96], [-14.04, 5.41, 20.09], [-15.64, 1.1, 21.52], [-15.47, 1.05, 36.2], [-7.44, 3.78, 36.21], [-1.8, 5.0, 35.94], [-9.83, 5.07, 35.94], [-2.26, 2.4, 35.36], [-10.29, 2.44, 35.36], [-13.13, 2.34, 35.34], [-5.11, 2.49, 35.34], [-12.45, 5.0, 34.95], [-4.43, 5.07, 34.95], [-15.49, 3.72, 34.83], [-7.46, 1.11, 34.82], [-14.87, 1.17, 33.23], [-6.83, 3.68, 33.24], [-1.83, 5.2, 33.18], [-9.86, 4.88, 33.18], [-1.14, 2.62, 32.8], [-9.17, 2.22, 32.8], [-11.99, 2.53, 32.79], [-3.96, 2.32, 32.79], [-12.48, 5.19, 32.15], [-4.45, 4.88, 32.15], [-14.99, 3.88, 31.6], [-6.96, 0.97, 31.6], [-2.31, 3.76, 30.47], [-10.35, 1.08, 30.47], [-16.69, 1.27, 30.34], [-8.66, 3.58, 30.35], [-5.66, 3.58, 29.96], [-13.68, 1.27, 29.96], [-3.97, 1.09, 29.84], [-11.99, 3.77, 29.84], [-7.35, 0.96, 28.68], [-15.38, 3.88, 28.68], [-9.85, 4.87, 28.19], [-1.82, 5.2, 28.19], [-10.34, 2.31, 27.54], [-2.29, 2.55, 27.54], [-5.14, 2.25, 27.52], [-13.17, 2.6, 27.52], [-4.45, 4.91, 27.11], [-12.47, 5.17, 27.11], [-7.48, 3.68, 27.02], [-15.5, 1.17, 27.11], [-6.87, 1.14, 25.39], [-14.91, 3.7, 25.51], [-9.89, 5.16, 25.37], [-1.84, 4.93, 25.44], [-9.2, 2.59, 24.92], [-1.18, 2.27, 25.04], [-4.04, 2.56, 24.94], [-12.08, 2.3, 24.95], [-4.46, 5.18, 24.38], [-12.53, 4.86, 24.28], [-7.07, 3.87, 23.57], [-15.03, 0.95, 23.93], [-10.45, 3.73, 22.63], [-2.27, 1.12, 22.71], [-8.65, 1.19, 22.34], [-16.78, 3.71, 22.64], [-13.87, 3.51, 22.16], [-5.47, 1.36, 22.4], [-12.06, 1.08, 21.84], [-3.89, 3.88, 21.93]], "largest_force_eV_per_A": 0.054}, "notes_on_the_results": {"warnings": ["The joined cell has rearranged, moving an atom of Ru in Ru₅Si₃ by 1.9 Å, and another search could end elsewhere."]}, "run_times": ["structure search with the learned potential PET-MAD and D3 (160 atoms): 296 s on 16 vCPUs (AMD EPYC).", "r²SCAN+rVV10 relaxation of a slab in our DFT code, 8 runs (64 to 160 atoms): 174 to 3,677 s each on 16 vCPUs (Intel Xeon).", "r²SCAN+rVV10 single point of a slab in our DFT code, 7 runs (64 to 160 atoms): 54 to 436 s each on 16 vCPUs (Intel Xeon)."]}